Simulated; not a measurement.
{"series": "the reactions of one O vacancy (at O203, a vacancy of O) in a stack of SiO₂ on strained Si₀.₅Ge₀.₅(001), by the reagent", "what_changes": "the reagent", "about": "These values are gathered from the members' own records, and the series may have further members that aren't given here. A pair of members is compared in the methods that have both. The methods disagree on it if two put it in opposite orders, each by more than any stated margin, and it's otherwise too close to tell if one is within that margin. Signs are counted likewise. A percentage is null where the mean size is within the margin. Agreement between methods doesn't show that they're right.", "quantities": [{"quantity": "the barrier from the start, in eV", "methods_and_checks": ["Plane-wave PAW DFT, with waves that fade out about a cutoff of 510 eV and end at 561, the one k-point (¼, ¼, ¼) and 0.01 eV of Gaussian smearing. A learned potential proposed each route, and r²SCAN and HSE06 each relaxed its ends and its elastic band, unless a member's note says otherwise. The other hybrids are single points on HSE06's path, and the other functionals on r²SCAN's. Each member has its own lowest route, so the partner atoms can differ, as well as what the series changes. A route has a start and an end. Each is this route's own local minimum, with the reactants or the products side by side, and their lowest form can lie well under it. A site alone was relaxed once from the clean stack's structure, with no search for lower forms. Against 10 measured activation energies of H₂'s reaction with dangling bonds and of the H's loss, with zero-point terms, HSE06 was 0.35 eV off on average (16% of their size). That missed our marks, but beat predicting no change between like cases. The others' mean misses were: HISS 0.36 eV (17%), r²SCAN 0.39 eV (18%). At the Si and Ge of a channel, its barriers counted from H₂ in the gas were on average 0.33 eV too low (21%), and its energies to free an H atom 0.48 eV too high (18%). Some of the measured barriers count from H₂ dissolved in the oxide, which could move that first error by 0.1 eV (6%) either way. Those are all in Si, SiGe, SiC or SiO₂, and no other material's, passivant's or step's energy was checked. On SiO₂ on strained Si₀.₅Ge₀.₅(001): The disorder of so small a cell leaves a built-in field of about 0.5 V/nm in the film, in HSE06, which shifts its levels with depth."], "members": [{"member": "HF", "note": "The step is Si–Si + HF → Si–F + H–Si.", "HSE06": 1.72, "HISS": 1.83, "r²SCAN": 1.59, "r²SCAN+rVV10": 1.59, "RPBE": 1.62}, {"member": "H₂", "note": "The step is Si–Si + H₂ → Si–H + H–Si. In HSE06 and r²SCAN the program warned that an end may lie above its minimum, which would make the barrier from it too low. In HSE06 the path dips at least 0.13 eV under its start on that side of the top, so the barrier from that dip is higher.", "HSE06": 2.13, "HISS": 2.29, "r²SCAN": 2.15, "r²SCAN+rVV10": 2.16, "RPBE": 2.17}], "agreement": {"margin": 0.05, "all methods": {"on_each_member's_sign": {"agree": 2, "disagree": 0}, "on_each_pair's_order": {"agree": 1, "disagree": 0}}, "HISS against HSE06": {"on_each_member's_sign": {"agree": 2, "disagree": 0}, "on_each_pair's_order": {"agree": 1, "disagree": 0}, "mean_difference": 0.135, "mean_absolute_difference_as_percent_of_the_mean_size": 7.0, "mean_absolute_difference_in_changes_between_members_as_percent_of_their_mean_size": 12.2}, "r²SCAN against HSE06": {"on_each_member's_sign": {"agree": 2, "disagree": 0}, "on_each_pair's_order": {"agree": 1, "disagree": 0}, "mean_difference": -0.055, "mean_absolute_difference_as_percent_of_the_mean_size": 3.9, "mean_absolute_difference_in_changes_between_members_as_percent_of_their_mean_size": 36.6}, "r²SCAN+rVV10 against HSE06": {"on_each_member's_sign": {"agree": 2, "disagree": 0}, "on_each_pair's_order": {"agree": 1, "disagree": 0}, "mean_difference": -0.05, "mean_absolute_difference_as_percent_of_the_mean_size": 4.2, "mean_absolute_difference_in_changes_between_members_as_percent_of_their_mean_size": 39.0}, "RPBE against HSE06": {"on_each_member's_sign": {"agree": 2, "disagree": 0}, "on_each_pair's_order": {"agree": 1, "disagree": 0}, "mean_difference": -0.03, "mean_absolute_difference_as_percent_of_the_mean_size": 3.6, "mean_absolute_difference_in_changes_between_members_as_percent_of_their_mean_size": 34.1}}}, {"quantity": "the reverse barrier, in eV", "methods_and_checks": ["Plane-wave PAW DFT, with waves that fade out about a cutoff of 510 eV and end at 561, the one k-point (¼, ¼, ¼) and 0.01 eV of Gaussian smearing. A learned potential proposed each route, and r²SCAN and HSE06 each relaxed its ends and its elastic band, unless a member's note says otherwise. The other hybrids are single points on HSE06's path, and the other functionals on r²SCAN's. Each member has its own lowest route, so the partner atoms can differ, as well as what the series changes. A route has a start and an end. Each is this route's own local minimum, with the reactants or the products side by side, and their lowest form can lie well under it. A site alone was relaxed once from the clean stack's structure, with no search for lower forms. Against 10 measured activation energies of H₂'s reaction with dangling bonds and of the H's loss, with zero-point terms, HSE06 was 0.35 eV off on average (16% of their size). That missed our marks, but beat predicting no change between like cases. The others' mean misses were: HISS 0.36 eV (17%), r²SCAN 0.39 eV (18%). At the Si and Ge of a channel, its barriers counted from H₂ in the gas were on average 0.33 eV too low (21%), and its energies to free an H atom 0.48 eV too high (18%). Some of the measured barriers count from H₂ dissolved in the oxide, which could move that first error by 0.1 eV (6%) either way. Those are all in Si, SiGe, SiC or SiO₂, and no other material's, passivant's or step's energy was checked. On SiO₂ on strained Si₀.₅Ge₀.₅(001): The disorder of so small a cell leaves a built-in field of about 0.5 V/nm in the film, in HSE06, which shifts its levels with depth."], "members": [{"member": "HF", "note": "The step is Si–Si + HF → Si–F + H–Si.", "HSE06": 2.97, "HISS": 3.3, "r²SCAN": 2.88, "r²SCAN+rVV10": 2.85, "RPBE": 2.37}, {"member": "H₂", "note": "The step is Si–Si + H₂ → Si–H + H–Si. In HSE06 and r²SCAN the program warned that an end may lie above its minimum, which would make the barrier from it too low. In HSE06 the path dips at least 0.13 eV under its start on that side of the top, so the barrier from that dip is higher.", "HSE06": 2.75, "HISS": 3.06, "r²SCAN": 2.68, "r²SCAN+rVV10": 2.65, "RPBE": 2.4}], "agreement": {"margin": 0.05, "all methods": {"on_each_member's_sign": {"agree": 2, "disagree": 0}, "on_each_pair's_order": {"agree": 0, "disagree": 0, "too_close_to_tell": 1}}, "HISS against HSE06": {"on_each_member's_sign": {"agree": 2, "disagree": 0}, "on_each_pair's_order": {"agree": 1, "disagree": 0}, "mean_difference": 0.32, "mean_absolute_difference_as_percent_of_the_mean_size": 11.2, "mean_absolute_difference_in_changes_between_members_as_percent_of_their_mean_size": 9.1}, "r²SCAN against HSE06": {"on_each_member's_sign": {"agree": 2, "disagree": 0}, "on_each_pair's_order": {"agree": 1, "disagree": 0}, "mean_difference": -0.08, "mean_absolute_difference_as_percent_of_the_mean_size": 2.8, "mean_absolute_difference_in_changes_between_members_as_percent_of_their_mean_size": 9.1}, "r²SCAN+rVV10 against HSE06": {"on_each_member's_sign": {"agree": 2, "disagree": 0}, "on_each_pair's_order": {"agree": 1, "disagree": 0}, "mean_difference": -0.11, "mean_absolute_difference_as_percent_of_the_mean_size": 3.8, "mean_absolute_difference_in_changes_between_members_as_percent_of_their_mean_size": 9.1}, "RPBE against HSE06": {"on_each_member's_sign": {"agree": 2, "disagree": 0}, "on_each_pair's_order": {"agree": 0, "disagree": 0, "too_close_to_tell": 1}, "mean_difference": -0.475, "mean_absolute_difference_as_percent_of_the_mean_size": 16.6, "mean_absolute_difference_in_changes_between_members_as_percent_of_their_mean_size": 113.6}}}, {"quantity": "the reaction energy, in eV", "methods_and_checks": ["Plane-wave PAW DFT, with waves that fade out about a cutoff of 510 eV and end at 561, the one k-point (¼, ¼, ¼) and 0.01 eV of Gaussian smearing. A learned potential proposed each route, and r²SCAN and HSE06 each relaxed its ends and its elastic band, unless a member's note says otherwise. The other hybrids are single points on HSE06's path, and the other functionals on r²SCAN's. Each member has its own lowest route, so the partner atoms can differ, as well as what the series changes. A route has a start and an end. Each is this route's own local minimum, with the reactants or the products side by side, and their lowest form can lie well under it. A site alone was relaxed once from the clean stack's structure, with no search for lower forms. Against 10 measured activation energies of H₂'s reaction with dangling bonds and of the H's loss, with zero-point terms, HSE06 was 0.35 eV off on average (16% of their size). That missed our marks, but beat predicting no change between like cases. The others' mean misses were: HISS 0.36 eV (17%), r²SCAN 0.39 eV (18%). At the Si and Ge of a channel, its barriers counted from H₂ in the gas were on average 0.33 eV too low (21%), and its energies to free an H atom 0.48 eV too high (18%). Some of the measured barriers count from H₂ dissolved in the oxide, which could move that first error by 0.1 eV (6%) either way. Those are all in Si, SiGe, SiC or SiO₂, and no other material's, passivant's or step's energy was checked. On SiO₂ on strained Si₀.₅Ge₀.₅(001): The disorder of so small a cell leaves a built-in field of about 0.5 V/nm in the film, in HSE06, which shifts its levels with depth."], "members": [{"member": "HF", "note": "The step is Si–Si + HF → Si–F + H–Si.", "HSE06": -1.25, "HISS": -1.48, "r²SCAN": -1.29, "r²SCAN+rVV10": -1.26, "RPBE": -0.76}, {"member": "H₂", "note": "The step is Si–Si + H₂ → Si–H + H–Si. In HSE06 and r²SCAN the program warned that an end may lie above its minimum, which would make the barrier from it too low. In HSE06 the path dips at least 0.13 eV under its start on that side of the top, so the barrier from that dip is higher.", "HSE06": -0.62, "HISS": -0.77, "r²SCAN": -0.53, "r²SCAN+rVV10": -0.5, "RPBE": -0.24}], "agreement": {"margin": 0.05, "all methods": {"on_each_member's_sign": {"agree": 2, "disagree": 0}, "on_each_pair's_order": {"agree": 1, "disagree": 0}}, "HISS against HSE06": {"on_each_member's_sign": {"agree": 2, "disagree": 0}, "on_each_pair's_order": {"agree": 1, "disagree": 0}, "mean_difference": -0.19, "mean_absolute_difference_as_percent_of_the_mean_size": 20.3, "mean_absolute_difference_in_changes_between_members_as_percent_of_their_mean_size": 12.7}, "r²SCAN against HSE06": {"on_each_member's_sign": {"agree": 2, "disagree": 0}, "on_each_pair's_order": {"agree": 1, "disagree": 0}, "mean_difference": 0.025, "mean_absolute_difference_as_percent_of_the_mean_size": 7.0, "mean_absolute_difference_in_changes_between_members_as_percent_of_their_mean_size": 20.6}, "r²SCAN+rVV10 against HSE06": {"on_each_member's_sign": {"agree": 2, "disagree": 0}, "on_each_pair's_order": {"agree": 1, "disagree": 0}, "mean_difference": 0.055, "mean_absolute_difference_as_percent_of_the_mean_size": 7.0, "mean_absolute_difference_in_changes_between_members_as_percent_of_their_mean_size": 20.6}, "RPBE against HSE06": {"on_each_member's_sign": {"agree": 2, "disagree": 0}, "on_each_pair's_order": {"agree": 1, "disagree": 0}, "mean_difference": 0.435, "mean_absolute_difference_as_percent_of_the_mean_size": 46.5, "mean_absolute_difference_in_changes_between_members_as_percent_of_their_mean_size": 17.5}}}]}